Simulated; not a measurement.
{"formula": "Fe3C", "space_group": "Pnma", "property": "the elastic constants, and the bulk, shear and Young's moduli", "method": {"name": "small strains, starting from the crystal as relaxed in LAK", "program": "VASP 6.6.1", "run_in": "LAK", "as_run": ["VASP strained the relaxed crystal, in LAK."], "in_general": "The cell is strained slightly along each independent direction, its atoms are relaxed, and the elastic constants are read from the stresses, in the ground state's own method and magnetic order. The moduli are Hill's means for a dense polycrystal at 0 K. They say how a perfect crystal gives at first, and nothing of when it yields or breaks. Our DFT code, VASP or ABINIT gives the forces and stresses, and our own scripts fit the constants to them. Outside our DFT code they also relax the atoms, and they correct VASP's stress for its cutoff."}, "notes": ["VASP strained the relaxed crystal, in LAK."], "caution": "Some of these results are doubtful; see the notes after them.", "values": {"bulk_modulus_in_GPa": null, "shear_modulus_in_GPa": null, "Young's_modulus_in_GPa": null}, "structure": {"cell": {"a": 5.302, "b": 6.553, "c": 4.766}, "sites": [["Fe", "4c", 0.0401, 0.25, 0.1715], ["Fe", "8d", 0.1782, 0.0614, 0.6549], ["C", "4c", 0.3652, 0.25, 0.9437]], "relaxed_in": "LAK", "starting_structure": "a measured one from the Crystallography Open Database"}, "notes_on_the_results": {"notes": ["Stiffness: no reliable result. A strained cell lies 2.5 meV per atom higher than it would if its stress were linear in the strain, so the stresses give no reliable elastic constants. That can happen where a strain lets an open shell's orbitals or spins settle into another state, or where the crystal is near an instability.", "A linear fit to the stresses all the same gives, in GPa, C₁₁ = 329, C₁₂ = 123, C₁₃ = 123, C₂₂ = 354, C₂₃ = 113, C₃₃ = 275, C₄₄ = −0.7, C₅₅ = 111, C₆₆ = 88.3 (atoms relaxed under strains of about 2%, x along a and y in the plane of a and b). By those the crystal would be mechanically unstable. These numbers may be far off, and don't count as results."]}, "run_times": {"this_calculation": ["The learned potential PET-OMat, finite-difference Hessian to precondition DFT's relaxation, 7 runs (16 atoms): 10 to 13 s each on 4 vCPUs (AMD EPYC), summing to 84 s.", "VASP, LAK relaxation in a fixed cell for the elastic constants, 7 runs (16 atoms, 1,188 k-points, spin-polarised): from 93 min (3 steps) to 6.6 h (7 steps) on 32 vCPUs, summing to 32 h.", "Together these used 1012 vCPU-hours."]}}